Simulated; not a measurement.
{"formula": "CaPaUS6", "space_group": "P-31c", "property": "electric field gradients and quadrupole couplings", "method": {"name": "r²SCAN+rVV10", "program": "dft", "known_error": "In our tests on 74 crystals, none a known magnet or with a U, 83 quadrupole couplings lay typically 10% from the measured ones, but small ones can be far off, and in four salts with nearly degenerate d orbitals Fe's Mössbauer splittings were mostly 1.6 to 3 times too large."}, "notes": ["The gradients are for atoms at rest. Vzz is the tensor's principal value of largest size. A coupling is the size of eQVzz/h, for the isotope's tabulated quadrupole moment Q (Stone, IAEA, INDC(NDS)-0833, 2021).", "Spin–orbit coupling is left out, which can move the gradients at and beside Pa and U. In our tests it moved some heavy elements' by next to nothing, and Bi's in Bi₂Se₃ by over half.", "The gradients are those of the magnetic state, whose order, uneven filling of the orbitals or slight distortion can give a site a gradient or an asymmetry that the structure's symmetry forbids. Where it makes a site's atoms differ, the largest is given. An NQR line leaves out the hyperfine field of that order, which would split it.", "The remaining notes are on the crystal's structure and ground state.", "Few compounds of Pa have been made, so a missing competing phase is likelier than usual.", "A partly filled 5f shell has several states in r²SCAN, and a calculation can end in one that is up to 0.1 eV per atom above the lowest, with another gap and another ranking of the magnetic orders.", "The ground state's moments on uranium are the spins alone, without the orbital moments that spin–orbit coupling brings. The real moments on uranium, and their order, may be quite different, or they may vanish.", "r²SCAN puts the filled 5f levels of uranium too high and the empty ones too low, so the real gap may be much wider than r²SCAN's.", "With spin–orbit coupling a gap in r²SCAN+rVV10 is usually too narrow, so it needn't be nearer the real one than the gap without.", "r²SCAN+rVV10 can choose the wrong magnetic order, or give one to a crystal that really has none."], "caution": "The crystal's structure or ground state is in some doubt; see the notes after the results.", "values": {"sites": {"Ca": {"Vzz_1e21_V_per_m2": 0.5, "asymmetry": 0.0, "isotope": "43Ca", "quadrupole_coupling_size_MHz": 0.495, "highest_NQR_line_MHz": 0.106}, "Pa": {"Vzz_1e21_V_per_m2": null}, "U": {"Vzz_1e21_V_per_m2": null}, "S": {"Vzz_1e21_V_per_m2": 0.66, "asymmetry": 0.73, "Vzz_axis": "at 29° to its shortest bond (to U)", "isotope": "33S", "quadrupole_coupling_size_MHz": 1.1, "highest_NQR_line_MHz": 0.598}}}, "structure": {"cell": {"a": 6.856, "c": 11.795}, "sites": [["Ca", "2b", 0, 0, 0], ["Pa", "2c", "1/3", "2/3", 0.25], ["U", "2d", "2/3", "1/3", 0.25], ["S", "12i", 0.0029, 0.3593, 0.6292]], "relaxed_in": "r²SCAN+rVV10", "starting_structure": "a calculated one from the Alexandria database"}, "ground_state": {"method": "r²SCAN+rVV10", "program": "dft", "energy_above_hull_meV_per_atom": 78, "magnetic_order": "ferromagnetic", "kind_of_order_is_decided_in_this_method": false}, "notes_on_the_results": {"notes": ["In 10²¹ V/m², Vzz comes out as +16.6 (asymmetry 0.00) at Pa and +12.2 (asymmetry 0.00) at U. That isn't given as a value, since the f shell may be partly filled, and this calculation can't be relied on for which of its orbitals are filled.", "By Löwdin's projections, S's p orbital along the axis of Vzz holds 1.49 electrons, and the two across it 1.51 each on average. These counts move charge from anions to cations, so they compare only between sites with like neighbours, and to about 0.03 electron. In our tests an imbalance of under 0.2 electron followed the gradient poorly.", "The remaining notes are on the crystal's structure and ground state.", "The magnetic order is undecided, since the lowest states are too close to rank with confidence."]}, "run_times": {"this_property": ["r²SCAN+rVV10 single point with electric field gradients (18 atoms, 96 k-points, spin-polarised): 69 s on 16 vCPUs (Intel Xeon).", "r²SCAN+rVV10 single point (18 atoms, 96 k-points, spin-polarised): 58 s on 16 vCPUs (Intel Xeon).", "Together these used 34 vCPU-minutes."]}}